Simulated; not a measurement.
{"formula": "Cu2SO4", "space_group": "C2/c", "property": "lattice thermal conductivity", "of": {"temperature_K": 300}, "method": {"name": "the phonons' Boltzmann equation with three-phonon, four-phonon and isotope scattering, and wave-like tunnelling between branches, on forces from r²SCAN", "program": "The DFT code, and phono3py 4.13, with our own scripts for the force constants, the four-phonon rates and the isotopes' scattering", "known_error": "In our test of r²SCAN near 300 K on 7 crystals with such strongly damped phonons, it was typically a factor of 1.4 from the measured value, and mostly too low. Our first tests had four-phonon rates from the quartic constants alone. With this record's method, on r²SCAN's or r²SCAN+rVV10's forces from the DFT code, 68 crystals' conductivities near 300 K lay a median of 12% above their measured values, and missed them by a factor of 1.3 on average. Most of those have no molecular ion."}, "notes": ["The crystal is taken as perfectly ordered, and any mixing of its elements on one kind of site, as in a solid solution, would usually lower the conductivity, and greatly if their masses differ widely.", "The conductivity is a mean over directions, for the perfect lattice as it is at 0 K, whether or not that survives to this temperature.", "The force constants were fitted to the forces in 100 randomly displaced supercells, with Born charges found by perturbation theory with r²SCAN.", "The strongest bonds set the cubic forces' share, which says little of a loosely held atom.", "The carriers' medians are weighted by the heat that each mode carries, and that of the free path needn't be the product of the other two. These medians follow whichever modes still carry the heat, so more scattering can raise them.", "The carriers' speed along a direction is only its part that way, and the figures that name no direction are of the mean.", "Branches are counted from the lowest at each wavevector.", "The phonons' mesh has 550 wavevectors, and a listed mode's share of the heat is that of all its equivalent wavevectors together. The modes nearest Γ also stand for the longer waves that the mesh misses, so their shares, and those of the lowest frequencies, depend on the mesh. The four-phonon rates are sampled at random, so the lifetime and share of a mode that is scattered mostly that way can be far off.", "Tunnelling between branches is in the conductivity, and is left out of the shares of the heat and of the medians.", "An element's sites are numbered in the order in which the structure lists them.", "Wavevectors q are in the reciprocal axes of the conventional cell.", "The remaining notes are on the crystal's structure and ground state.", "r²SCAN binds monovalent Cu in oxides too weakly against divalent Cu and the metal, by about 0.1 eV for each Cu atom in our test against measurement. So it makes Cu₂O unstable against CuO and Cu, though the real one is stable.", "r²SCAN puts Cu's and Ag's filled d levels too high, so such a compound's gap is typically 0.8 to 1.5 eV too narrow, and can close."], "caution": "Some of these results are doubtful; see the notes after them.", "structure": {"cell": {"a": 9.125, "b": 4.644, "c": 9.672, "beta": 117.71}, "sites": [["Cu", "8f", 0.2298, 0.047, 0.083], ["S", "4e", 0, 0.9446, 0.25], ["O", "8f", 0.0783, 0.1337, 0.39], ["O", "8f", 0.1266, 0.238, 0.7353]], "relaxed_in": "r²SCAN", "starting_structure": "a calculated one from the Open Quantum Materials Database"}, "values": {"conductivity_W_per_m_K": 1.3, "conductivity_by_axis_W_per_m_K": {"a": 1.1, "b": 0.61, "c": 1.5}, "principal_conductivities_W_per_m_K": [0.61, 0.8, 2.6], "isotopically_pure_conductivity_W_per_m_K": 1.4, "conductivity_in_100_nm_grains_W_per_m_K": 1.2, "conductivity_by_axis_within_one_100_nm_grain_W_per_m_K": {"a": 1.1, "b": 0.56, "c": 1.3}, "frequency_below_which_heat_is_carried_in_100_nm_grains_cm-1": {"50%": 54, "90%": 265}, "percent_of_heat_by_the_lowest_three_branches_in_100_nm_grains": 53, "lattice_thermal_diffusivity_mm2_per_s": 0.6, "isochoric_heat_capacity_MJ_per_m3_K": 2.25, "heat_carriers": {"median_free_path_nm": 4.1, "median_speed_km_per_s": 1.8, "median_lifetime_ps": 2.4, "percent_of_heat_capacity_that_carries_half_the_heat": 3.2}, "heat_carriers_along_the_best_direction": {"median_speed_km_per_s": 1.7, "median_lifetime_ps": 1.6, "percent_of_heat_capacity_that_carries_half_the_heat": 3.4}, "heat_carriers_along_the_worst_direction": {"median_speed_km_per_s": 1.0, "median_lifetime_ps": 3.5, "percent_of_heat_capacity_that_carries_half_the_heat": 0.82}, "frequency_below_which_heat_is_carried_cm-1": {"50%": 48, "90%": 262}, "percent_of_heat_by_frequency_cm-1": {"0 to 50": 51, "50 to 100": 22, "100 to 150": 10, "150 to 200": 6, "200 to 250": 0, "250 to 300": 6, "over 300": 5}, "percent_of_heat_by_branch": {"1": 18, "2": 25, "3": 13, "4": 4, "5": 2, "6": 1, "7 to 42": 36}, "modes_that_carry_the_most_heat": [{"branch": 2, "at": "q = (1/5, 0, −1/5)", "equivalent_wavevectors": 2, "frequency_cm-1": 13, "speed_km_per_s": 1.8, "lifetime_ps": 69, "percent_of_heat": 3.3}, {"branch": 1, "at": "q = (1/5, 1/11, −1/5)", "equivalent_wavevectors": 4, "frequency_cm-1": 16, "speed_km_per_s": 2.4, "lifetime_ps": 14, "percent_of_heat": 2.1}, {"branch": 3, "at": "q = (1/5, 0, 0)", "equivalent_wavevectors": 2, "frequency_cm-1": 32, "speed_km_per_s": 3.9, "lifetime_ps": 5.5, "percent_of_heat": 1.3}, {"branch": 2, "at": "q = (0, 0, 1/5)", "equivalent_wavevectors": 2, "frequency_cm-1": 16, "speed_km_per_s": 2.3, "lifetime_ps": 17, "percent_of_heat": 1.3}, {"branch": 2, "at": "q = (0, 1/11, 1/5)", "equivalent_wavevectors": 4, "frequency_cm-1": 18, "speed_km_per_s": 2.1, "lifetime_ps": 11, "percent_of_heat": 1.2}, {"branch": 1, "at": "q = (1/5, 1/11, 0)", "equivalent_wavevectors": 4, "frequency_cm-1": 14, "speed_km_per_s": 1.8, "lifetime_ps": 14, "percent_of_heat": 1.1}, {"branch": 3, "at": "q = (0, 0, 1/5)", "equivalent_wavevectors": 2, "frequency_cm-1": 34, "speed_km_per_s": 3.8, "lifetime_ps": 4.8, "percent_of_heat": 1.0}, {"branch": 2, "at": "q = (1/5, 0, 0)", "equivalent_wavevectors": 2, "frequency_cm-1": 16, "speed_km_per_s": 2.2, "lifetime_ps": 14, "percent_of_heat": 1.0}], "heat_capacity_weighted_anharmonic_linewidth_percent_of_frequency": 4.1, "cubic_forces_at_classical_thermal_displacements_percent_of_harmonic": 16, "four_phonon_percent_of_heat_carrying_phonons_scattering": 19, "tunnelling_percent_of_conductivity": 21}, "ground_state": {"method": "r²SCAN", "program": "dft", "energy_above_hull_meV_per_atom": 101, "magnetic_order": "none"}, "notes_on_the_results": {"notes": ["The isotopes' scattering is by Tamura's formula, with each atom's density of modes from our own sum over 23,809 wavevectors, in place of phono3py's widths.", "The four-phonon rates are our own sum of the golden rule. Beside the quartic constants, their amplitude has the cubic ones in second order, which cancel much of the quartic term where stiff bonds swing.", "Resonances, which the three-phonon rates already count, are subtracted from the four-phonon ones, and a rate that then falls below zero is set to zero.", "The direction of the lowest principal value lies along b.", "The conductivity would be 21% higher without four-phonon scattering, and 1% lower in the relaxation-time approximation.", "Our own correction for the longest sound waves, which phono3py's mesh samples poorly, gives 8% of the conductivity.", "The grains' walls are taken to scatter every phonon. The conductivity in grains includes 0.29 W/(m K) of tunnelling, which was calculated again with the walls' scattering added to the modes' widths. The values by axis within one grain include tunnelling.", "Tunnelling isn't calculated again for the mean values without four-phonon scattering and with one isotope of each element, but is held at 0.29 W/(m K).", "By the fitted force constants, the lowest optical mode at Γ is 56 cm⁻¹, moving the atoms mostly along b, with 85% of its kinetic energy on Cu and 14% on O; and the lowest mode of the waves that double the cell, at q = (0, 0, 1/2), is 36 cm⁻¹, moving the atoms mostly along b, with 63% of its kinetic energy on Cu, 25% on O (13% on O1 and 12% on O2) and 11% on S. Under 40 cm⁻¹ the fit can be off by tens of cm⁻¹, and can hide a weak instability. A mode can be low because its atoms are heavy, so these shares needn't show which atom is held most loosely.", "At 300 K its phonons are strongly damped. Heat then also shifts their frequencies, which is left out, and can change the value by a third or more.", "A separate calculation of its harmonic spectrum, by frozen waves, found no imaginary mode at its own wavevectors.", "The remaining notes are on the crystal's structure and ground state.", "Another structure of this formula, one from the Materials Project in space group Fddd, lies 27 meV per atom below the crystal."]}, "run_times": {"this_property": ["Drawing of randomly displaced supercells: 2 s on 4 vCPUs (Intel Xeon).", "r²SCAN single point, 100 runs: from 6 s (56 atoms, 2×2×2 k-mesh) to 44 s (70 atoms, 8 k-points) on 16 vCPUs, summing to 25 min.", "r²SCAN single point, 4 runs (42 atoms, 2×2×2 k-mesh): 18 to 20 s each on 4 vCPUs (AMD EPYC), summing to 75 s.", "r²SCAN DFPT permittivity and Born charges with their ground state (14 atoms, 100 k-points, further k-points of its own for the field's response): 40 s on 16 vCPUs (AMD EPYC).", "phono3py and our own script, phonon Boltzmann transport with three-phonon scattering and randomly sampled four-phonon processes, after a fit of force constants to given forces (14 atoms, 550 three-phonon q-points): 13 min on 16 vCPUs (AMD EPYC).", "Together these used 10 vCPU-hours."]}}